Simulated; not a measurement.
{"formula": "C11H15N5O3S", "space_group": "P2_1", "property": "effective masses", "method": {"name": "r²SCAN+rVV10 without spin–orbit coupling or phonons, as the bare bands' conductivity masses, averaged over each edge's carriers at 300 K", "program": "The DFT code and BoltzTraP2 26.3.1"}, "notes": ["A carrier's mass is the harmonic mean over directions.", "The distance to the next band is the least at one k-point, among the states within 0.1 eV of the edge.", "A density-of-states mass gives the effective density of states at 300 K, and can lie under the conductivity mass where a band isn't parabolic.", "Values are capped at 50 mₑ. A heavier mass is only rough, and the interpolation's noise can make it far too light.", "Coordinates of k are in the reciprocal axes of the conventional cell.", "The remaining notes are on the crystal's structure and ground state.", "In a crystal of molecules, the gap in r²SCAN+rVV10 was typically 35 to 45% narrower than by G₀W₀ in our tests."], "values": {"electron_mass_mₑ": 21, "electron_masses_by_direction_mₑ": {"along c": 12, "along b": 20, "normal to the bc plane": "over 50"}, "electron_density_of_states_mass_mₑ": 9.4, "effective_density_of_conduction_states_at_300_K_per_cm3": 7.2e+20, "conduction_bottom_at": "zone-boundary point k = (0.5, 0, −0.5)", "distance_to_the_next_conduction_band_eV": 0.0, "hole_mass_mₑ": 16, "hole_masses_by_direction_mₑ": {"along b": 6.6, "along c": 26, "normal to the bc plane": "over 50"}, "hole_density_of_states_mass_mₑ": 10, "effective_density_of_valence_states_at_300_K_per_cm3": 7.9e+20, "valence_top_at": "zone-boundary point k = (0.5, 0, 0)", "distance_to_the_next_valence_band_eV": 0.01}, "structure": {"cell": {"a": 9.346, "b": 6.422, "c": 10.345, "beta": 98.33}, "sites": [["C", "2a", 0.0162, 0, 0.1193], ["C", "2a", 0.0356, 0.4268, 0.2944], ["C", "2a", 0.0574, 0.5887, 0.7711], ["C", "2a", 0.0938, 0.8196, 0.7851], ["C", "2a", 0.1012, 0.2632, 0.3942], ["C", "2a", 0.3591, 0.2391, 0.5085], ["C", "2a", 0.383, 0.7421, 0.4415], ["C", "2a", 0.3674, 0.7284, 0.0432], ["C", "2a", 0.466, 0.2419, 0.7149], ["C", "2a", 0.4597, 0.234, 0.3248], ["C", "2a", 0.4932, 0.2339, 0.4621], ["H", "2a", 0.001, 0.5645, 0.3432], ["H", "2a", 0.0629, 0.8477, 0.151], ["H", "2a", 0.0668, 0.4695, 0.9643], ["H", "2a", 0.0835, 0.2987, 0.4939], ["H", "2a", 0.1151, 0.4739, 0.2327], ["H", "2a", 0.11, 0.8709, 0.8869], ["H", "2a", 0.1549, 0.4975, 0.7638], ["H", "2a", 0.1978, 0.1612, 0.1482], ["H", "2a", 0.1713, 0.8029, 0.4001], ["H", "2a", 0.2399, 1.0012, 0.719], ["H", "2a", 0.2331, 0.7706, 0.5653], ["H", "2a", 0.3087, 0.8662, 0.067], ["H", "2a", 0.3172, 0.5874, 0.0741], ["H", "2a", 0.3706, 0.7236, 0.9384], ["H", "2a", 0.4682, 0.7293, 0.7478], ["O", "2a", 0.0323, 0.0703, 0.3554], ["O", "2a", 0.1203, 0.1318, 0.0754], ["O", "2a", 0.2229, 0.8524, 0.7287], ["N", "2a", 0.2566, 0.2456, 0.401], ["N", "2a", 0.2483, 0.7476, 0.4705], ["N", "2a", 0.3186, 0.2407, 0.2891], ["N", "2a", 0.3392, 0.2388, 0.6343], ["N", "2a", 0.4004, 0.746, 0.3152], ["S", "2a", 0.4468, 0.2411, 0.881]], "relaxed_in": "r²SCAN+rVV10", "starting_structure": "a measured one from the Crystallography Open Database"}, "ground_state": {"method": "r²SCAN+rVV10", "program": "dft", "energy_above_hull_meV_per_atom": 221, "magnetic_order": "none"}, "notes_on_the_results": {"notes": ["Electrons, whose edge lies at the zone-boundary point k = (0.5, 0, −0.5): 12.2 mₑ along c, 19.6 along b and 100 normal to the bc plane, with a harmonic mean of 21.1. Their density-of-states mass, with all bands and valleys, is 9.35 mₑ. At the edge's own wavevector, the next band lies 0.13 eV higher. Among the states within 0.1 eV of the edge, that vertical distance falls to zero.", "Holes, whose edge lies at the zone-boundary point k = (0.5, 0, 0): 6.64 mₑ along b, 26.3 along c and 3700 normal to the bc plane, with a harmonic mean of 15.9. Their density-of-states mass, with all bands and valleys, is 9.97 mₑ. At the edge's own wavevector, the next band lies 0.12 eV lower. Among the states within 0.1 eV of the edge, that vertical distance falls to about 0.01 eV.", "The remaining notes are on the crystal's structure and ground state.", "Its volume ends 7% smaller than in the measured structure from which it began. The calculation leaves out thermal and zero-point expansion."], "on_the_method": {"known_error": "We have no test on crystals of molecules or on bands as narrow as its electrons' and holes', whose masses depend strongly on the functional, and whose real carriers often hop as small polarons."}}, "run_times": {"this_property": ["r²SCAN+rVV10 single point with band energies, 4 runs (70 atoms, 18 k-points): from 45 s (bands at 33 k-points) to 2.9 min (bands at 320 k-points) on 16 vCPUs, summing to 7.9 min.", "BoltzTraP2, band interpolation and Boltzmann transport (70 atoms, 4 bands, 128 irreducible k-points): 2 s on 4 vCPUs (AMD EPYC).", "Together these used 2.1 vCPU-hours."]}}